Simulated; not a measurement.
{"formula": "In8Ga6Sn", "space_group": "R-3", "property": "plasma frequency and Fermi velocity", "method": {"name": "r²SCAN", "program": "The DFT code and BoltzTraP2 26.3.1", "known_error": "In our tests on 28 metals, its plasma frequencies missed the measured ones by 13% in the median and were mostly too high, most of all in the magnets Fe and FeSn, at 1.7 and 2.6 times the measured."}, "notes": ["BoltzTraP2 interpolated the bands from 7218 irreducible k-points. The sums over the Fermi surface are at 300 K, without spin–orbit coupling. The plasma frequency is Drude's, unscreened. All electrons are taken to have one mean free path λ, which isn't calculated. Correlations that make electrons heavier are left out.", "The remaining notes are on the crystal's structure and ground state.", "r²SCAN puts grey tin, the reference for Sn, about 0.1 eV per atom too far below white tin, the metal (against the real difference in Mehl et al., arXiv:2010.07168). So a metal's formation energy can be about 0.1 eV too high for each Sn atom, as our fit to measured intermetallics also finds, with a wide scatter. That changes its energy above the hull only where elemental Sn is a competing phase."], "caution": "Some of these results are doubtful; see the notes after them.", "values": {"plasma_frequency_eV": 5.68, "rms_fermi_velocity_1e5_m_per_s": 8.16, "resistivity_times_mean_free_path_1e-16_ohm_m2": 13.5, "lowest_plasma_frequency_eV": 5.44, "highest_plasma_frequency_eV": 6.12, "resistivity_times_mean_free_path_along_best_axis_1e-16_ohm_m2": 12.0, "resistivity_times_mean_free_path_along_worst_axis_1e-16_ohm_m2": 14.3}, "structure": {"cell": {"a": 9.323, "c": 14.266}, "sites": [["In", "6c", 0, 0, 0.2204], ["In", "18f", 0.0221, 0.3828, 0.5722], ["Ga", "18f", 0.0052, 0.1757, 0.4092], ["Sn", "3a", 0, 0, 0]], "relaxed_in": "r²SCAN", "starting_structure": "a calculated one from the Alexandria database"}, "ground_state": {"method": "r²SCAN", "program": "dft", "energy_above_hull_meV_per_atom": 83, "magnetic_order": "none"}, "notes_on_the_results": {"notes": ["The plasma frequency is 5.44 eV in the ab plane and 6.12 along c, with a root mean square of 5.68. On their own k-mesh, these sums have 0.44 states per eV and atom at the Fermi level.", "The resistivity times λ is 14.3 × 10⁻¹⁶ Ω m² in the ab plane and 12.0 along c, with a harmonic mean of 13.5.", "These figures aren't quite converged: between the two densest k-meshes that were used, the lowest, the middle and the highest plasma frequency differ by 0.16, 0.16 and 0.25 eV, and their root mean square by 3%."]}, "run_times": {"this_property": ["r²SCAN single point with band energies, 15 runs (15 atoms, 162 k-points): from 12 s (bands at 37 k-points) to 3.5 min (bands at 1,805 k-points) on 16 vCPUs, summing to 18 min.", "BoltzTraP2, band interpolation and Boltzmann transport, 5 runs (15 atoms, 7 bands): from 5 s (112 irreducible k-points) to 25 s (2,146 irreducible k-points) on 4 vCPUs (AMD EPYC), summing to 52 s.", "BoltzTraP2, band interpolation and Boltzmann transport (15 atoms, 7 bands, 7,218 irreducible k-points): 3.7 min on 32 vCPUs (AMD EPYC).", "Together these used 6.9 vCPU-hours."]}}